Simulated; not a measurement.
{"formula": "Y4ZrAl5", "space_group": "P4/mmm", "property": "orbital make-up of the electronic states", "method": {"name": "r²SCAN, with Löwdin's projections of the states", "program": "our DFT code", "known_error": "In our tests on 61 crystals, our DFT code and VASP agreed within 0.05 eV on a centre and 1 point on a share nine times in ten, but another choice of orbitals often changes a share by 10 to 60% of itself, and typically moves a centre by 0.1 eV, or by 0.3 for an early metal's d and 0.7 for a metal's p."}, "notes": ["Our DFT code projects the states on free atoms' orbitals, made orthogonal by Löwdin's method, and our own script averages over energy, so counts and shares are approximate.", "A shell's centre is the mean energy of the middle 80% of its filled states, over all its element's atoms, and its marks are the means around their 10% and 90% points. Its count includes its share of the bonds, so a formally empty shell has one too.", "Energies are from the Fermi level, and states are counted down to −17 eV. A shell may have gaps between its marks, so its centre is a mean and needn't be a level. Weight in a distant band can pull a mark far out, and the centre too.", "Densities of states are of both spins, and are converged to about 5%, except beside narrow peaks and in dips. Those at the Fermi level are averaged over about 0.1 eV, so beside a steep edge they take in its tail.", "The rest of the states lies in shells that aren't named, such as most elements' outer s, or in no orbital, as between the atoms. Most metals' empty p shells aren't projected on, so their neighbours' counts and shares take in part of that weight.", "The d shell of Y is wide enough to take in part of the neighbours' states, so its weight in the filled states and at the Fermi level can be too high.", "The remaining notes are on the crystal's structure and ground state.", "r²SCAN can give a metal moments that are too large, or that the real one lacks, and can choose the wrong order."], "caution": "The crystal's structure or ground state is in some doubt; see the notes after the results.", "values": {"filled_shells": {"Y 4d": {"electrons_per_atom": 2.2, "centre_eV": -2.16, "lower_mark_eV": -5.2, "upper_mark_eV": -0.5}, "Zr 4d": {"electrons_per_atom": 3.3, "centre_eV": -1.9, "lower_mark_eV": -5.0, "upper_mark_eV": -0.4}, "Al 3p": {"electrons_per_atom": 2.2, "centre_eV": -2.39, "lower_mark_eV": -5.3, "upper_mark_eV": -0.9}}, "states_at_the_fermi_level_per_eV_per_atom": 0.37, "mean_states_per_eV_per_atom_in_ranges_from_the_fermi_level": {"−1.5 to 0 eV": 0.55, "−0.3 to 0 eV": 0.34, "0 to 0.3 eV": 0.44, "0 to 1.5 eV": 0.9}, "shares_at_the_fermi_level_percent": {"Y 4d": 40, "Zr 4d": 28, "Al 3p": 19, "the rest": 13}, "states_at_the_fermi_level_per_eV_per_atom_of_its_element": {"Y 4d": 0.37, "Zr 4d": 1.04, "Al 3p": 0.14}}, "structure": {"cell": {"a": 3.608, "c": 17.345}, "sites": [["Y", "2g", 0, 0, 0.19], ["Y", "2g", 0, 0, 0.3963], ["Zr", "1a", 0, 0, 0], ["Al", "1d", 0.5, 0.5, 0.5], ["Al", "2h", 0.5, 0.5, 0.0816], ["Al", "2h", 0.5, 0.5, 0.293]], "relaxed_in": "r²SCAN", "starting_structure": "a calculated one from the Alexandria database"}, "ground_state": {"method": "r²SCAN", "program": "our DFT code", "energy_above_hull_meV_per_atom": 72, "magnetic_order": "ferromagnetic", "kind_of_order_is_decided_in_this_method": false}, "notes_on_the_results": {"notes": ["Within 1.5 eV of the Fermi level the density of states, per eV and atom and averaged over about 0.1 eV, is highest (1.32) at +0.90 eV. Within 1.5 eV of the Fermi level it is lowest (0.34) at −0.10 eV.", "The remaining notes are on the crystal's structure and ground state.", "The magnetic order is undecided, since the lowest states are too close to rank with confidence."]}, "run_times": {"this_property": ["Our DFT code, r²SCAN single point with density of states, 2 runs (10 atoms, 1,296-point k-mesh for the density of states, spin-polarised): 29 s (300 k-points) and 40 s (675 k-points) on 16 vCPUs (AMD EPYC)."]}}